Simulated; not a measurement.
{"formula": "C26H6F10N2", "space_group": "P-1", "property": "band gap", "method": {"name": "HSE06, without phonons or spin–orbit coupling, but for the values that name the coupling", "program": "dft", "known_error": ""}, "notes": ["HSE06's band edges were sought on its k-mesh, at points where the ground state's bands lie at or near their edges, and where its own levels pointed to a narrower gap. So a place that symmetry doesn't fix is usually taken from those bands, and is only rough.", "Coordinates of k are in the reciprocal axes of the conventional cell."], "values": {"band_gap_eV": 3.48, "gap_type": "indirect", "valence_top_at": "near k = (0, 0.08, 0.21)", "conduction_bottom_at": "zone-boundary point k = (0.5, 0, 0)", "least_direct_gap_eV": 3.53, "least_direct_gap_at": "zone-boundary point k = (0.5, 0, 0)", "band_gap_with_spin_orbit_eV": 3.48}, "structure": {"cell": {"a": 5.788, "b": 7.797, "c": 11.009, "alpha": 87.58, "beta": 84.27, "gamma": 91.5}, "sites": [["C", "2i", 0.0018, 0.4201, 0.3413], ["C", "2i", 0.0206, 0.7786, 0.0756], ["C", "2i", 0.0288, 0.2603, 0.0426], ["C", "2i", 0.0701, 0.4468, 0.457], ["C", "2i", 0.0799, 0.2904, 0.1437], ["C", "2i", 0.0907, 0.0886, 0.732], ["C", "2i", 0.11, 0.8547, 0.3138], ["C", "2i", 0.1324, 0.1255, 0.8495], ["C", "2i", 0.1418, 0.3222, 0.2617], ["C", "2i", 0.2227, 0.7242, 0.1242], ["C", "2i", 0.2663, 0.7604, 0.2418], ["C", "2i", 0.3452, 0.256, 0.3021], ["C", "2i", 0.3937, 0.287, 0.4203], ["H", "2i", 0.1561, 0.5245, 0.6854], ["H", "2i", 0.4599, 0.1815, 0.2427], ["H", "2i", 0.4525, 0.7649, 0.5448], ["N", "2i", 0.2606, 0.3792, 0.4968], ["F", "2i", 0.1522, 0.8888, 0.4265], ["F", "2i", 0.2403, -0.0019, 0.6631], ["F", "2i", 0.3233, 0.0655, 0.8926], ["F", "2i", 0.3755, 0.6341, 0.0575], ["F", "2i", 0.4544, 0.7022, 0.2882]], "relaxed_in": "r²SCAN+rVV10", "starting_structure": "a measured one from the Crystallography Open Database"}, "ground_state": {"method": "r²SCAN+rVV10", "program": "dft", "energy_above_hull_meV_per_atom": 418, "band_gap_eV": 2.78, "magnetic_order": "none"}, "notes_on_the_results": {"notes": ["Spin–orbit coupling doesn't change the gap in r²SCAN on this structure, and so is taken not to change HSE06's."]}, "run_times": {"this_property": ["HSE06 single point with band energies (44 atoms, 20 k-points, bands at 10 k-points): 25 s on 32 vCPUs (AMD EPYC).", "r²SCAN single point, 2 runs (44 atoms): 7 s (20 k-points) and 15 s (84 k-points) on 16 vCPUs (AMD EPYC).", "r²SCAN single point with band energies, 3 runs (44 atoms, 20 k-points): from 12 s (bands at 40 k-points) to 18 s (bands at 82 k-points) on 16 vCPUs (AMD EPYC), summing to 44 s.", "r²SCAN+SOC single point with band energies (44 atoms, 20 k-points, with a search for the band edges over many further k-points): 23 s on 16 vCPUs (AMD EPYC).", "Together these used 37 vCPU-minutes.", "Of these, the runs added for a study of the band edges with spin–orbit coupling (methods run: r²SCAN, r²SCAN+SOC) used 24 vCPU-minutes.", "A calculation may also rest on runs that weren't added for it."]}}